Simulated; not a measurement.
{"series": "Selective deposition: Ru(EtCp)₂ [bis(ethylcyclopentadienyl)ruthenium], after each inhibitor, on two surfaces. The first is amorphous WO₃ with 4.1 OH per nm² (a model of tungsten's native oxide), and the second is methylated amorphous SiO₂ (a model of SiOCH), with 2.8 Si–CH₃ and 1.4 OH per nm²", "what_changes": "the inhibitor", "about": "These values are gathered from the members' own records, and the series may have further members that aren't given here. A pair of members is compared in the methods that have both. The methods disagree on it if two put it in opposite orders, each by more than any stated margin, and it's otherwise too close to tell if one is within that margin. Signs are counted likewise. A percentage is null where the mean size is within the margin. Agreement between methods doesn't show that they're right.", "quantities": [{"quantity": "the inhibitor's binding energy on the first clean surface less that on the second, in eV, which is negative where the first binds it more strongly", "methods_and_checks": ["Plane-wave PAW DFT, on periodic slabs. Learned potentials quenched any glass and proposed the poses and paths, and r²SCAN+rVV10 refined the lowest, so it gives the structures, bond lengths and charges. The other functionals' energies are single points on those structures, with hybrids only where the slab has a gap. A lower pose or path may exist, and only a few sorts of first reaction were searched. This method's transition states missed our check against measurements: r²SCAN+rVV10 put 18 of 19, mostly of small molecules on silicon and metals, lower against the gas than experiments do, and was off by 0.38 eV on average (76% of their mean size, or 3.7 decades in a rate at 250 °C), and rev-vdW-DF2 by 0.30 eV (59%). A second check judged r²SCAN+rVV10's mean errors by pass marks that we fixed beforehand. Its measurements are mostly of small molecules, and its desorptions mostly of weakly bound ones, near 200 K. The 55 free-energy barriers to desorption from metals were 22% off, mostly too high, which passes, but is no better than guessing one value for all (rev-vdW-DF2 was 30% off, mostly too low, and misses). Without Au and Ag r²SCAN+rVV10's error is 32%, which would miss. The 31 on bare oxides and graphite were 18% off, which passes (rev-vdW-DF2 was 29% off, and misses). The 20 prefactors of desorption were 1.5 decades off, mostly too high, which only just passes, but is no better than guessing one value for all. The 16 free-energy barriers to a first reaction on metals were 26% off, mostly too low, which misses (rev-vdW-DF2 was 26% off, mostly too low, and misses). The 14 free-energy barriers to a layer's decomposition on metals were 51% off, mostly too high, which misses, and is no better than guessing one value for all (rev-vdW-DF2 was 50% off, and misses). The worst was four times too high, in a perfect layer that left its fragments no free site, and 3 more layers gave no value. The 10 chances that a precursor reacts at a collision were 4.2 decades off, too high in 8, which misses, and is no better than guessing one value for all (rev-vdW-DF2 was 4.0 decades off, too high in 8, and misses). About half of those references are our estimates from the dose that saturates a face, whereas the calculation is for its best site. The 12 chances that H₂ or CH₄ reacts at a collision with a metal were 1.6 decades off, too high in 12, which passes (rev-vdW-DF2 was 1.0 decades off, too high in 10, and passes). The 43 full layers' densities were 27% off, which misses. On metals the outcome was right for 42 of 43 molecules that react on heating, and 18 of 27 that leave whole, which misses. Another 5 of its slowest cases hadn't ended. No rate was checked for a precursor of Mo, Ru or Hf, on a native oxide, or for any precursor on a layer. These are calculated steps on ideal slabs, and no forecast of whether or where a film grows, even where the methods agree. A rule that we built on such steps called 22 of 50 published cases of selective deposition rightly (44%), where always saying “no selectivity” gets 25."], "members": [{"member": "AcOH [acetic acid]", "note": "Its binding on oxidised W has these doubts. D3's coefficients for W switch near these structures, by a step of about 0.13 eV for each such atom, so HSE06-D3(BJ)'s values are less sure. Its binding on SiOCH has these doubts. The search for poses also met a reacted state (AcOH → C₂H₄O₂(CH₃)*, with what it took from the face in brackets) at about -1.0 eV in r²SCAN+rVV10, below the bound molecule and every product on the surface that is given. No path to it is given, so the molecule may be held more firmly than these values and rates suggest.", "r²SCAN+rVV10": -0.29, "rev-vdW-DF2": -0.25, "optB88-vdW": -0.24, "HSE06-D3(BJ)": -0.12, "ωB97M-V": -0.23}, {"member": "BuPO₃H₂ [butylphosphonic acid]", "note": "Its binding on oxidised W has these doubts. D3's coefficients for W switch near these structures, by a step of about 0.13 eV for each such atom, so HSE06-D3(BJ)'s values are less sure.", "r²SCAN+rVV10": -0.37, "rev-vdW-DF2": -0.38, "optB88-vdW": -0.32, "HSE06-D3(BJ)": -0.27, "ωB97M-V": -0.27}, {"member": "Si(nPr)(OMe)₃ [trimethoxy(propyl)silane]", "note": "Its binding on oxidised W has these doubts. D3's coefficients for W switch near these structures, by a step of about 0.13 eV for each such atom, so HSE06-D3(BJ)'s values are less sure.", "r²SCAN+rVV10": -0.26, "rev-vdW-DF2": -0.2, "optB88-vdW": -0.15, "HSE06-D3(BJ)": -0.11, "ωB97M-V": -0.21}, {"member": "SiMe₃(NMe₂) [(dimethylamino)trimethylsilane]", "note": "Its binding on oxidised W has these doubts. D3's coefficients for W switch near these structures, by a step of about 0.13 eV for each such atom, so HSE06-D3(BJ)'s values are less sure.", "r²SCAN+rVV10": -0.06, "rev-vdW-DF2": 0.08, "optB88-vdW": -0.02, "HSE06-D3(BJ)": 0.24, "ωB97M-V": -0.08}, {"member": "hexyne [3-hexyne]", "note": "Its binding on oxidised W has these doubts. D3's coefficients for W switch near these structures, by a step of about 0.13 eV for each such atom, so HSE06-D3(BJ)'s values are less sure.", "r²SCAN+rVV10": -0.15, "rev-vdW-DF2": -0.11, "optB88-vdW": -0.1, "HSE06-D3(BJ)": 0.01, "ωB97M-V": -0.11}]}]}